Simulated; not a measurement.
{"formula": "KCeAuSe3", "space_group": "Cmcm", "property": "Bader charges", "method": {"name": "r²SCAN+rVV10, with Bader's analysis of the density", "program": "our DFT code", "known_error": "In our tests on over 100 crystals, our DFT code's and VASP's mean charges of an element differed by 0.01 e in the median, and by about 0.3 e at most, in perchlorates, where our DFT code's match a calculation with all the electrons."}, "notes": ["Sites are numbered by element in the order of the structure's list, and are given only where an element's atoms differ by 0.05 e or more.", "A Bader charge is not an oxidation state: in a salt it's usually smaller, and in an alloy it also counts how the atoms share the space.", "Our own script averages the atoms' charges, and gives any maximum of the density on a bond between two like atoms of a non-metal or metalloid to those atoms.", "The values leave out spin–orbit coupling.", "The remaining notes are on the crystal's structure and ground state.", "r²SCAN leaves the 4f electron of trivalent Ce at the Fermi level, which can make an insulator a metal. A partly filled 4f shell has several states in r²SCAN, and a calculation can end in one that is up to 0.1 eV per atom above the lowest.", "With spin–orbit coupling a gap in r²SCAN+rVV10 is usually too narrow, so it needn't be nearer the real one than the gap without."], "caution": "The crystal's structure or ground state is in some doubt; see the notes after the results.", "values": {"mean_charges_e": {"K": 0.82, "Ce": 1.83, "Au": -0.18, "Se": -0.82}, "charges_of_unlike_sites_e": {"Se1": -0.78, "Se2": -0.85}, "mean_basin_volumes_Å3": {"K": 21.0, "Ce": 19.1, "Au": 24.0, "Se": 32.6}}, "structure": {"cell": {"a": 4.197, "b": 14.328, "c": 10.762}, "sites": [["K", "4c", 0, 0.2495, 0.25], ["Ce", "4a", 0, 0, 0], ["Au", "4c", 0, 0.5417, 0.25], ["Se", "4c", 0, 0.9271, 0.25], ["Se", "8f", 0, 0.3661, 0.5468]], "relaxed_in": "r²SCAN+rVV10", "starting_structure": "a calculated one from the Alexandria database"}, "ground_state": {"method": "r²SCAN+rVV10", "program": "our DFT code", "energy_above_hull_meV_per_atom": 3, "magnetic_order": "none"}, "notes_on_the_results": {"notes": ["The remaining notes are on the crystal's structure and ground state.", "At its size, the gap in r²SCAN+rVV10 is typically 20 to 40% too narrow, by our tests, and can be under half the real one.", "Its Ce comes out tetravalent, with no moment, which is doubtful in a compound without N, O, F or Cl: in our tests Ce was trivalent in all 30 such compounds that had a gap and a measured structure, though most of their formulas ask for that. So the real crystal, if it exists, may have moments on Ce, and then a narrower gap or none, whatever the method's usual error."]}, "run_times": {"this_property": ["Our DFT code, r²SCAN+rVV10 single point with Bader charges (12 atoms, 144 k-points): 1.9 min on 4 vCPUs (Intel Xeon)."]}}